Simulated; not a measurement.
{"formula": "Tl2SeO4", "space_group": "P2_12_12_1", "property": "effective masses", "method": {"name": "r²SCAN without spin–orbit coupling or phonons, as the bare bands' conductivity masses, averaged over each edge's carriers at 300 K", "program": "The DFT code and BoltzTraP2 26.3.1", "known_error": "Without spin–orbit coupling, masses in compounds of Tl, Pb, Bi, Po or At can be far off, and in our tests on two lead chalcogenides were about four times the measured ones or more."}, "notes": ["A carrier's mass is the harmonic mean over directions.", "The distance to the next band is the least at one k-point, among the states within 0.1 eV of the edge.", "Spin–orbit coupling on its heavy atoms can change the masses markedly.", "Coordinates of k are in the reciprocal axes of the conventional cell.", "The remaining notes are on the crystal's structure and ground state.", "The gap in r²SCAN is typically 20 to 30% too narrow, by our tests.", "With spin–orbit coupling a gap in r²SCAN is usually too narrow, so it needn't be nearer the real one than the gap without."], "caution": "The crystal's structure or ground state is in some doubt; see the notes after the results.", "values": {"electron_mass_mₑ": 0.91, "electron_masses_by_direction_mₑ": {"along b": 0.77, "along c": 0.96, "along a": 1.0}, "electron_density_of_states_mass_mₑ": 2.1, "effective_density_of_conduction_states_at_300_K_per_cm3": 7.8e+19, "conduction_bottom_at": "near k = (0.34, 0.48, 0)", "distance_to_the_next_conduction_band_eV": 0.0, "hole_mass_mₑ": 3.0, "hole_masses_by_direction_mₑ": {"along b": 2.2, "along a": 2.3, "along c": 8.8}, "hole_density_of_states_mass_mₑ": 6.3, "effective_density_of_valence_states_at_300_K_per_cm3": 3.9e+20, "valence_top_at": "near k = (0.5, 0.5, 0.33)", "distance_to_the_next_valence_band_eV": 0.0}, "structure": {"cell": {"a": 6.325, "b": 7.905, "c": 10.629}, "sites": [["Tl", "4a", 0.0256, 0.0768, 0.0801], ["Tl", "4a", 0.0262, 0.2431, 0.7148], ["Se", "4a", 0.0095, 0.5461, 0.0843], ["O", "4a", 0.0513, 0.9487, 0.5492], ["O", "4a", 0.0781, 0.7429, 0.0519], ["O", "4a", 0.1976, 0.0378, 0.3207], ["O", "4a", 0.2102, 0.4501, 0.1532]], "relaxed_in": "r²SCAN", "starting_structure": "a calculated one from the Materials Project"}, "ground_state": {"method": "r²SCAN", "program": "dft", "energy_above_hull_meV_per_atom": 0, "magnetic_order": "none"}, "notes_on_the_results": {"notes": ["Two bands meet at the valence top, to within 5 meV.", "The remaining notes are on the crystal's structure and ground state.", "The ground state's band edges weren't searched for again with spin–orbit coupling, so its gap with that may be too wide."]}, "run_times": {"this_property": ["r²SCAN single point with band energies, 6 runs (28 atoms, 24 k-points): from 12 s (bands at 26 k-points) to 2.2 min (bands at 320 k-points) on 16 vCPUs, summing to 7.9 min.", "r²SCAN single point with band energies (28 atoms, 24 k-points, bands at 2 k-points): 58 s on 4 vCPUs (Intel Xeon).", "BoltzTraP2, band interpolation and Boltzmann transport (28 atoms, 10 bands, 639 irreducible k-points): 14 s on 4 vCPUs (AMD EPYC).", "Together these used 2.2 vCPU-hours."]}}